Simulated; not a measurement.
{"formula": "MgS", "space_group": "P6_3mc", "property": "band gap", "method": {"name": "HSE06, without phonons or spin–orbit coupling, but for the values that name the coupling", "program": "dft"}, "structure": {"cell": {"a": 4.011, "c": 19.543}, "sites": [["Mg", "2a", 0, 0, 0], ["Mg", "2b", "1/3", "2/3", 0.166], ["Mg", "2b", "1/3", "2/3", 0.833], ["S", "2a", 0, 0, 0.1253], ["S", "2b", "1/3", "2/3", 0.2916], ["S", "2b", "1/3", "2/3", 0.9586]], "relaxed_in": "r²SCAN", "starting_structure": "a calculated one from the Alexandria database"}, "values": {"band_gap_eV": 4.53, "gap_type": "direct", "valence_top_at": "Γ", "conduction_bottom_at": "Γ", "least_direct_gap_eV": 4.53, "band_gap_with_spin_orbit_eV": 4.51}, "ground_state": {"method": "r²SCAN", "program": "dft", "energy_above_hull_meV_per_atom": 29, "band_gap_eV": 4.14, "magnetic_order": "none"}, "notes_on_the_results": {"notes": ["The gap with spin–orbit coupling is HSE06's, less the 0.02 eV that the coupling takes from the gap in r²SCAN on this structure.", "The remaining notes are on the crystal's structure and ground state.", "The crystal lies 29 meV per atom above another structure of this formula, a measured one (COD 9008672) in space group Fm-3m."], "on_the_method": {"known_error": "In our tests on crystals other than halides to which it gave 4 to 6 eV, HSE06 missed 14 measured band gaps by 0.4 eV on average, nearly always too narrow, and 28 edges of absorption by as much, either way."}}, "run_times": {"this_property": ["HSE06 single point with band energies (12 atoms, 25 k-points, bands at 3 k-points): 13 s on 16 vCPUs (AMD EPYC).", "r²SCAN+SOC single point with band energies (12 atoms, 72 k-points, with a search for the band edges over many further k-points): 25 s on 16 vCPUs (AMD EPYC).", "Together these used 10 vCPU-minutes.", "Of these, the runs added for a study of the band edges with spin–orbit coupling (methods run: r²SCAN+SOC) used 6.7 vCPU-minutes.", "A calculation may also rest on runs that weren't added for it."]}}